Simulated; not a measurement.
{"guest": "Ni", "face": "ε-TaN(10-11)", "about": "Ni in place of Ta, from the face inwards. That bears on whether it gathers at the face of a growing film of TaN, or is buried in it. The face was cut from the crystal with a = 5.21, c = 2.91 Å, with N outermost.", "method": "Plane-wave PAW DFT in VASP 6.6.1, with its usual datasets at 450 eV. rev-vdW-DF2 made the structures, from the proposals of the learned potential PET-MAD. RPBE, BEEF-vdW and r²SCAN+rVV10 are single points on those, with all lengths scaled to each one's own lattice. The face is an ideal one, in a small cell with no other defect, and energies are electronic unless they say otherwise. The slab is Ta45N45, 11.6 Å thick with its lowest 33 atoms held, in a cell of 0.84 nm² by 25.2 Å. Its k-mesh is 2×2 shifted for structures and 4×4 shifted for energies, which are extrapolated from a Gaussian smearing of 0.2 eV, and have a dipole correction. The slab's runs have no spin, and each state was tested for a magnet from one start in rev-vdW-DF2. Against rev-vdW-DF2's, lengths are +0.8% in RPBE, +0.4% in BEEF-vdW, -0.2% in r²SCAN+rVV10. The guest is counted from ferromagnetic solid Ni, and the atom that it replaces from solid Ta, which needn't be in equilibrium with this compound.", "search": "One Ta atom was replaced in each of 4 of its planes, which belong to 2 unlike sublattices. Energies are compared within each. At each site, PET-MAD relaxed 32 starts up to 1.5 Å off the site, and DFT the lowest one or two that stayed within 2.4 Å of it and left the other atoms on theirs. Any structure in which whole planes of the film had slid was set aside, even if lower, since these values are for the unfaulted film. The guest may be lower between the atoms, on top of the face, or where a neighbour has filled the site, none of which is sought here, and nor is any barrier.", "known_errors": ["Our check against measurements, mostly quoted ones, had only lone atoms in pure metals, with no halogen and only two on a lattice site. It added the interstitials' zero-point energies. For the deepest H's energy against the enthalpy of solution in the bulk, in 14 cases (H), rev-vdW-DF2 was off by a mean 0.11 eV (24% of their mean size), and by 21% in the changes between them, which met our mark. The first figure is 42% in RPBE, 52% in BEEF-vdW and 23% in r²SCAN+rVV10. For the face's state against the deepest, beside the enthalpy of segregation, in 15 cases (C, S, Si and H), rev-vdW-DF2 was off by a mean 0.29 eV (23% of their mean size), and by 56% in the changes between them, which missed our mark. The first figure is 25% in RPBE, 25% in BEEF-vdW and 30% in r²SCAN+rVV10. Those on a lattice site were off by 0.70 eV (50%) and 0.75 eV (79%), against measurements that we had marked beforehand as weak.", "In random samples, the differences between a case's states and tops moved by a mean 0.01 eV (1% of their mean size) and at most 0.10 eV, in 174 cases, with two more k-points each way in rev-vdW-DF2. Lone atoms' formation energies then moved by a mean 0.01 eV (1% of their mean size) and at most 0.14 eV, in 171 cases. The Bader charges' grid wasn't tested.", "Our DFT code, a second code with its own datasets, differed on the energies between states and tops by a mean 0.02 eV (1% of their mean size) and at most 0.14 eV, in 122 cases, and in r²SCAN+rVV10 by a mean 0.02 eV (1% of their mean size) and at most 0.15 eV, in 122 cases. It didn't repeat the formation energies.", "On lattice sites, a larger slab moved those differences in rev-vdW-DF2 by a mean 0.11 eV (13% of their mean size) and at most 0.53 eV, in 18 cases, and the formation energies by a mean 0.09 eV (5% of their mean size) and at most 0.59 eV, in 20 cases.", "Between the atoms, a larger slab moved those differences in rev-vdW-DF2 by a mean 0.08 eV (4% of their mean size) and at most 0.37 eV, in 9 cases, and the formation energies by a mean 0.05 eV (4% of their mean size) and at most 0.20 eV, in 9 cases.", "With three times the starts, on the same potential, 1 of 119 states and 1 of 15 tops were new or over 0.05 eV lower."], "sites": [{"site_under_the_outermost_atoms_Å": 0.6, "sublattice": "A", "the_guest_lies": "in the site", "formation_energy_eV": {"rev-vdW-DF2": 1.26, "RPBE": 1.06, "BEEF-vdW": 1.05, "r²SCAN+rVV10": 1.35, "range": "0.30 eV, 25% of their mean size", "signs": "agree"}, "energy_over_that_at_3.7_Å_eV": {"rev-vdW-DF2": -2.97, "RPBE": -2.8, "BEEF-vdW": -2.88, "r²SCAN+rVV10": -3.09, "range": "0.29 eV, 10% of their mean size", "signs": "agree"}, "in_rev-vdW-DF2": {"move_off_the_site_Å": 0.63, "height_over_the_clean_face's_outermost_atoms_Å": -0.85, "nearest_neighbours_Å": {"N": [1.92, 1.96, 2.11], "Ta": [2.54, 2.75, 2.77, 2.87]}, "bader_charge_e": 0.23, "largest_move_of_a_film_atom_Å": 0.2, "it_and_its_neighbours_Å": "Ni 0.00 0.00 -0.85; N -0.29 1.72 -0.05; N 0.47 -1.68 -1.74; N -1.29 0.55 -2.43; Ta 2.41 -0.68 -1.24; Ta 1.33 2.41 -0.88; Ta 0.43 1.15 -3.33; Ta -1.44 -1.53 -2.81"}}, {"site_under_the_outermost_atoms_Å": 0.9, "sublattice": "B", "the_guest_lies": "in the site", "formation_energy_eV": {"rev-vdW-DF2": 2.1, "RPBE": 1.82, "BEEF-vdW": 1.83, "r²SCAN+rVV10": 2.29, "range": "0.47 eV, 23% of their mean size", "signs": "agree"}, "energy_over_that_at_3.3_Å_eV": {"rev-vdW-DF2": -1.08, "RPBE": -1.17, "BEEF-vdW": -1.23, "r²SCAN+rVV10": -1.11, "range": "0.15 eV, 13% of their mean size", "signs": "agree"}, "in_rev-vdW-DF2": {"move_off_the_site_Å": 0.5, "height_over_the_clean_face's_outermost_atoms_Å": -1.33, "nearest_neighbours_Å": {"N": [1.94, 1.95], "Ta": [2.56, 2.92]}, "bader_charge_e": 0.08, "largest_move_of_a_film_atom_Å": 1.23, "it_and_its_neighbours_Å": "Ni 0.00 0.00 -1.33; N 1.57 -1.02 -0.82; N -0.15 1.89 -1.80; Ta -1.06 -1.20 -3.32; Ta 2.25 -0.98 -2.91"}}, {"site_under_the_outermost_atoms_Å": 3.3, "sublattice": "B", "the_guest_lies": "in the site", "formation_energy_eV": {"rev-vdW-DF2": 3.18, "RPBE": 2.99, "BEEF-vdW": 3.06, "r²SCAN+rVV10": 3.4, "range": "0.41 eV, 13% of their mean size", "signs": "agree"}, "in_rev-vdW-DF2": {"move_off_the_site_Å": 0.28, "height_over_the_clean_face's_outermost_atoms_Å": -3.11, "nearest_neighbours_Å": {"N": [1.98, 2.0, 2.08], "Ta": [2.63]}, "bader_charge_e": 0.3, "largest_move_of_a_film_atom_Å": 0.11, "it_and_its_neighbours_Å": "Ni 0.00 0.00 -3.11; N 1.50 -1.28 -3.30; N -0.17 1.64 -4.24; N -1.81 -0.74 -2.39; Ta 0.68 1.13 -0.84"}}, {"site_under_the_outermost_atoms_Å": 3.7, "sublattice": "A", "the_guest_lies": "in the site", "formation_energy_eV": {"rev-vdW-DF2": 4.23, "RPBE": 3.86, "BEEF-vdW": 3.93, "r²SCAN+rVV10": 4.45, "range": "0.59 eV, 14% of their mean size", "signs": "agree"}, "in_rev-vdW-DF2": {"move_off_the_site_Å": 0.67, "height_over_the_clean_face's_outermost_atoms_Å": -3.32, "nearest_neighbours_Å": {"N": [1.99, 2.04, 2.13, 2.2], "Ta": [2.68, 2.78, 2.79, 2.82]}, "bader_charge_e": 0.47, "largest_move_of_a_film_atom_Å": 0.24, "it_and_its_neighbours_Å": "Ni 0.00 0.00 -3.32; N -1.68 -0.47 -4.28; N -0.71 0.80 -1.58; N 1.89 0.01 -2.35; N 0.99 -1.29 -4.80; Ta 1.70 -2.03 -2.91; Ta -2.60 0.87 -2.88; Ta -1.63 -2.26 -3.32; Ta -0.84 -1.10 -0.86"}}], "doubts": ["Some of these results are doubtful; see the notes after them."], "notes_on_the_results": {"doubts": ["The state at 0.9 Å has one of the film's atoms 1.2 Å off its site, so its energy includes that rearrangement."]}, "run_times": ["rev-vdW-DF2 single points on a crystal at several volumes in VASP, 3 runs (1 to 6 atoms): 356 to 472 s each on 16 vCPUs (AMD EPYC).", "RPBE single points on a crystal at several volumes in VASP, 3 runs (1 to 6 atoms): 25 to 100 s each on 16 vCPUs (AMD EPYC).", "BEEF-vdW single points on a crystal at several volumes in VASP, 3 runs (1 to 6 atoms): 380 to 478 s each on 16 vCPUs (AMD EPYC).", "r²SCAN+rVV10 single points on a crystal at several volumes in VASP, 3 runs (1 to 6 atoms): 97 to 345 s each on 16 vCPUs (AMD EPYC, Intel Xeon).", "a search with the learned potential PET-MAD, 5 runs (90 atoms): 49 to 111 s each on 16 vCPUs (AMD EPYC, Intel Xeon).", "rev-vdW-DF2 relaxation of a slab in VASP, with the learned potential PET-MAD choosing the steps, 9 runs (90 atoms): 694 to 1,825 s each on 16 vCPUs (AMD EPYC, Intel Xeon).", "rev-vdW-DF2 single point on a slab in VASP, with Bader's charges by critic2, 5 runs (90 atoms): 1,184 to 1,700 s each on 16 vCPUs (AMD EPYC, Intel Xeon).", "RPBE, BEEF-vdW and r²SCAN+rVV10 single points on a slab in VASP, 5 runs (90 atoms): 4,599 to 6,315 s each on 16 vCPUs (AMD EPYC, Intel Xeon).", "rev-vdW-DF2 test for spin in VASP, 5 runs (90 atoms): 1,275 to 1,881 s each on 16 vCPUs (AMD EPYC, Intel Xeon)."]}